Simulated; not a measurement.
{"material": "NiSi₂ on InAs(110)", "family": "semiconductors under one contact", "design": {"semiconductor": "InAs", "face": "(110)", "contact": "NiSi2"}, "name": "NiSi₂ on InAs(110)", "semiconductor": "InAs", "semiconductor_face": "(110)", "contact": "NiSi2", "contact_structure": "fluorite type", "contact_space_group": "Fm-3m", "spin": "none, so any magnetic order is left out", "terminating_element": null, "segregated_element": null, "method": "Periodic cells of alternating semiconductor and contact, each with two interfaces and its own orientation of the contact, which takes the strain. The learned potential PET-MAD chose each cell's endings and arrangement. Our DFT code then relaxed all but the semiconductor's middle in r²SCAN (PAW, 480 eV). A barrier joins r²SCAN's Fermi level to the bulk's HSE06 band edges through the electrostatic potential in that middle, with spin–orbit coupling in the valence edge. It and the interface energy are means of the cell's two interfaces. The interface energy is against the bulk semiconductor and the strained contact, whose strain energy is the learned potential's, at the chemical potentials given, which are in the middle of any range that is left free, and against the pure element for any added atoms. That with no reservoir has each cell at the potentials that favour it least, of those that the two crystals allow. A relaxation has settled once its forces are under 0.12 eV/Å and the next step promises under 0.03 eV, or once they are under 0.35 eV/Å and two steps have gained under 0.03 eV.", "check_against_measurements": {"summary": "The calculated electron barriers were compared with 84 published values, for cleanly laid metals and a few silicides on 16 semiconductors, and their difference between two semiconductors under one contact was 0.42 eV off (root mean square), or 0.38 eV without two partly finished cases. Diamond, SiC, GaN and ZnO were then set aside, as their barriers had been 0.6 to 1.2 eV off in separate checks of changing the contact, and on the other eleven it was 0.30 eV off, against 0.58 eV for predicting none, with barriers that were 0.16 eV too low on average, and nearly 0.4 eV on ZnS, ZnTe and CdTe. The difference between two contacts on one III–V crystal was worse than predicting none, and so was that between two nitrides or other such compounds on Si or Ge. On Ge, counting a later comparison, six of the seven contacts that were calculated under 0.35 eV measure 0.49 to 0.60. The ordered alloys, InAs, GaSb, AlSb, AlP, BP, BAs, BeTe, CdSe, the polar faces of CdS, compound contacts on any of these but Si and Ge, hole barriers, interface energies and the effect of changing the face are unchecked.", "properties": {"electron barrier": {"bar": "missed, with an error in a change of 0.42 eV, against a bar of 0.40 and 1.50 for predicting no change, once two partly finished cases are counted", "least_change_taken_as_resolved": "0.45 eV"}}, "failed": {"a barrier's change between two contacts on one III–V crystal": "an error in a change of 0.22 eV, against a bar of 0.40 and 0.17 for predicting no change", "a barrier's change between two nitrides or other such compounds on Si or Ge": "an error in a change of 0.36 eV, against a bar of 0.40 and 0.26 for predicting no change"}}, "notes": ["with one cell, the barrier is that of the arrangement found, and another search could give a different one", "arsenic's chemical potential is against its layers as r²SCAN relaxed them, which lie much further apart than in grey arsenic", "every interface is clean and at 0 K; the search lets the outer 3 to 4 Å of each crystal mix, which for a reactive metal can take up most or all of the contact, as that may be only 11 Å thick", "the search is short and can miss the lowest arrangement, and the barriers have no image lowering or band bending", "the k-mesh is shifted to leave out the zone's centre, so states at a band's very edge aren't sampled; a negative barrier means that the Fermi level lies in the band, and its size is rough", "VASP supplied the band edges' small steps from the k-mesh to the true extrema, and the spin–orbit shift"], "caution": "Some of these results are doubtful; see the notes after them.", "electron_barrier_eV": -0.35, "hole_barrier_eV": 0.6, "hse06_band_gap_eV": 0.25, "interface_energy_J_per_m2": 1.02, "interface_energy_with_no_reservoir_J_per_m2": 1.1, "values_are": "means over the cells", "cells_without_a_result": 0, "barrier_standard_error_eV": 0.14, "barrier_standard_error_is": "from the 0.14 eV by which such a contact's cells usually scatter", "chemical_potentials_against_the_elements_eV": {"In": -0.39, "As": -0.39, "Ni": -0.53, "Si": -0.26}, "cells": [{"contact_face": "(110)", "contact_strains_percent": [-1.8, -1.8], "area_angstrom2": 79.1, "formula": "As39In39Ni28Si53", "electron_barrier_eV": -0.35, "hole_barrier_eV": 0.6, "interface_energy_J_per_m2": 1.02, "k_mesh": [4, 4, 1], "largest_force_eV_per_angstrom": 0.083, "relaxation_settled": true, "thickest_mixed_layer_angstrom": 0.0, "contact_atoms": 81, "contact_atoms_over_3.6_angstrom_from_the_semiconductors": 60, "structure_from_the_learned_potential": {"lattice_angstrom": [[4.319, 6.108, 0.0], [-8.638, 6.108, 0.0], [-2.152, 3.168, 41.582]], "species": ["Ni", "Ni", "Ni", "Si", "Si", "Si", "Si", "Ni", "Si", "Si", "Si", "Si", "Ni", "Si", "Si", "Ni", "Ni", "Ni", "Si", "Si", "Si", "Si", "Si", "In", "As", "As", "In", "As", "In", "As", "In", "In", "As", "In", "As", "In", "As", "As", "As", "In", "In", "As", "In", "In", "As", "As", "In", "In", "As", "In", "As", "In", "As", "In", "As", "In", "As", "In", "As", "In", "As", "In", "As", "In", "As", "In", "As", "In", "As", "In", "As", "In", "As", "In", "As", "In", "As", "In", "As", "In", "As", "In", "As", "In", "As", "In", "In", "As", "As", "As", "In", "In", "In", "As", "As", "In", "As", "As", "In", "As", "In", "Si", "Si", "Si", "Si", "Ni", "Ni", "Si", "Ni", "Si", "Ni", "Si", "Si", "Si", "Si", "Si", "Si", "Ni", "Si", "Si", "Ni", "Ni", "Ni", "Si", "Si", "Si", "Si", "Si", "Si", "Si", "Si", "Ni", "Ni", "Ni", "Ni", "Si", "Si", "Si", "Si", "Si", "Si", "Si", "Si", "Ni", "Ni", "Ni", "Ni", "Si", "Si", "Si", "Si", "Si", "Si", "Si", "Si", "Ni", "Ni", "Ni", "Ni"], "cartesian_positions_angstrom": [[1.813, 5.023, -18.179], [-0.315, 1.96, -18.167], [-2.504, 8.062, -18.137], [1.8, 2.734, -18.102], [1.835, 7.348, -18.06], [3.981, 5.804, -18.042], [-4.687, 7.313, -18.044], [-4.651, 5.019, -17.98], [-2.511, 10.38, -17.976], [-0.357, 4.246, -17.977], [-0.313, 8.817, -17.99], [-2.454, 5.756, -17.933], [-5.798, 8.135, -16.252], [-3.598, 8.788, -16.227], [2.87, 4.317, -16.221], [0.737, 7.979, -16.216], [-3.644, 11.155, -16.162], [-1.314, 5.095, -16.118], [0.644, 1.267, -16.104], [-1.465, 7.386, -16.09], [-5.812, 5.876, -16.052], [-3.386, 4.124, -16.048], [0.918, 5.746, -15.973], [-1.555, 2.156, -14.666], [-4.728, 4.842, -14.194], [-0.114, 4.512, -14.068], [-6.537, 9.049, -13.913], [-4.341, 10.734, -13.865], [-2.238, 9.064, -13.834], [-2.166, 1.607, -12.031], [0.078, 6.082, -11.913], [-4.337, 6.151, -11.843], [-2.119, 7.53, -11.768], [-0.065, 0.076, -11.74], [-6.505, 7.624, -11.749], [-2.136, 3.06, -9.788], [-4.319, 4.55, -9.76], [0.017, 4.591, -9.735], [-4.313, 10.686, -9.669], [-2.166, 9.157, -9.661], [2.165, 3.086, -9.618], [-2.161, 1.552, -7.603], [-4.312, 6.082, -7.566], [0.013, 6.11, -7.553], [-2.158, 7.612, -7.54], [-6.469, 7.609, -7.532], [4.306, 6.129, -7.521], [-2.16, 9.162, -5.399], [-4.319, 4.581, -5.399], [-6.478, 9.162, -5.399], [-4.319, 10.689, -5.399], [-2.16, 3.054, -5.399], [0.0, 4.581, -5.399], [-4.319, 6.108, -3.239], [-2.16, 7.635, -3.239], [-8.638, 6.108, -3.239], [-6.478, 7.635, -3.239], [0.0, 6.108, -3.239], [-2.16, 1.527, -3.239], [-2.16, 9.162, -1.08], [-4.319, 4.581, -1.08], [-6.478, 9.162, -1.08], [-4.319, 10.689, -1.08], [-2.16, 3.054, -1.08], [0.0, 4.581, -1.08], [-4.319, 6.108, 1.08], [-2.16, 7.635, 1.08], [-8.638, 6.108, 1.08], [-6.478, 7.635, 1.08], [0.0, 6.108, 1.08], [-2.16, 1.527, 1.08], [-2.16, 9.162, 3.239], [-4.319, 4.581, 3.239], [-6.478, 9.162, 3.239], [-4.319, 10.689, 3.239], [-2.16, 3.054, 3.239], [0.0, 4.581, 3.239], [-4.319, 6.108, 5.399], [-2.16, 7.635, 5.399], [-8.638, 6.108, 5.399], [-6.478, 7.635, 5.399], [0.0, 6.108, 5.399], [-2.16, 1.527, 5.399], [-2.193, 3.09, 7.491], [-0.006, 4.543, 7.521], [-6.471, 9.167, 7.534], [-2.146, 9.157, 7.581], [-4.33, 4.608, 7.586], [-4.31, 10.681, 7.598], [2.108, 7.599, 9.593], [-0.052, 6.104, 9.611], [0.01, 0.077, 9.684], [-4.313, 6.157, 9.729], [-6.469, 7.653, 9.702], [-2.145, 7.674, 9.815], [-2.324, 2.941, 11.735], [-0.064, 4.533, 11.782], [-4.464, 4.585, 11.875], [2.025, 2.886, 11.961], [-4.781, 10.987, 12.029], [-1.59, 8.322, 12.407], [-3.399, 5.834, 13.776], [0.582, 7.456, 13.873], [-3.379, 10.328, 13.848], [2.814, 5.969, 13.874], [-5.606, 5.15, 13.927], [0.643, 5.176, 13.951], [-5.737, 7.457, 13.933], [-3.532, 8.062, 14.03], [-1.446, 4.376, 14.049], [-1.61, 2.114, 14.065], [-6.776, 5.878, 15.703], [1.798, 4.343, 15.719], [-0.324, 1.357, 15.74], [-4.628, 8.924, 15.772], [-4.66, 4.353, 15.8], [-0.321, 5.887, 15.837], [-4.629, 11.226, 15.782], [-2.459, 7.46, 15.881], [-2.496, 2.86, 15.924], [-6.788, 8.161, 15.921], [-0.285, 8.17, 15.948], [-2.502, 5.155, 15.989], [0.774, 2.829, 17.753], [-3.59, 5.916, 17.773], [2.941, 5.879, 17.669], [-1.406, 8.951, 17.756], [-3.587, 10.494, 17.713], [0.763, 7.422, 17.795], [-5.74, 7.433, 17.789], [-1.395, 4.364, 17.788], [-5.746, 5.14, 17.756], [-1.388, 2.064, 17.812], [-3.586, 8.208, 17.814], [0.771, 5.129, 17.761], [-6.805, 5.897, 19.66], [-2.47, 2.832, 19.7], [-4.645, 8.953, 19.701], [-0.312, 5.889, 19.668], [-2.508, 7.441, 19.707], [1.832, 4.37, 19.661], [-4.668, 4.387, 19.675], [-0.325, 1.318, 19.698], [-0.336, 8.195, 19.695], [-4.654, 11.248, 19.639], [-2.495, 5.138, 19.68], [-6.808, 8.19, 19.721], [-1.427, 8.968, 21.616], [2.924, 5.887, 21.571], [-3.575, 5.902, 21.613], [0.777, 2.826, 21.643], [-1.407, 4.374, 21.58], [-5.748, 7.442, 21.662], [0.758, 7.421, 21.587], [-3.584, 10.49, 21.576], [0.762, 5.121, 21.564], [-3.588, 8.199, 21.619], [-1.392, 2.074, 21.626], [-5.752, 5.155, 21.564]]}, "structure_relaxed_in_r2scan": {"lattice_angstrom": [[4.319, 6.108, 0.0], [-8.638, 6.108, 0.0], [-2.143, 3.177, 41.587]], "species": ["Ni", "Ni", "Ni", "Si", "Si", "Si", "Si", "Ni", "Si", "Si", "Si", "Si", "Ni", "Si", "Si", "Ni", "Ni", "Ni", "Si", "Si", "Si", "Si", "Si", "In", "As", "As", "In", "As", "In", "As", "In", "In", "As", "In", "As", "In", "As", "As", "As", "In", "In", "As", "In", "In", "As", "As", "In", "In", "As", "In", "As", "In", "As", "In", "As", "In", "As", "In", "As", "In", "As", "In", "As", "In", "As", "In", "As", "In", "As", "In", "As", "In", "As", "In", "As", "In", "As", "In", "As", "In", "As", "In", "As", "In", "As", "In", "In", "As", "As", "As", "In", "In", "In", "As", "As", "In", "As", "As", "In", "As", "In", "Si", "Si", "Si", "Si", "Ni", "Ni", "Si", "Ni", "Si", "Ni", "Si", "Si", "Si", "Si", "Si", "Si", "Ni", "Si", "Si", "Ni", "Ni", "Ni", "Si", "Si", "Si", "Si", "Si", "Si", "Si", "Si", "Ni", "Ni", "Ni", "Ni", "Si", "Si", "Si", "Si", "Si", "Si", "Si", "Si", "Ni", "Ni", "Ni", "Ni", "Si", "Si", "Si", "Si", "Si", "Si", "Si", "Si", "Ni", "Ni", "Ni", "Ni"], "cartesian_positions_angstrom": [[1.798, 5.019, -18.202], [-0.324, 1.968, -18.168], [-2.504, 8.044, -18.121], [1.792, 2.737, -18.119], [1.83, 7.331, -18.068], [3.964, 5.807, -18.022], [-4.703, 7.311, -18.037], [-4.65, 5.014, -17.947], [-2.515, 10.37, -17.943], [-0.355, 4.248, -17.984], [-0.311, 8.804, -17.99], [-2.45, 5.74, -17.904], [-5.823, 8.155, -16.253], [-3.628, 8.799, -16.228], [2.858, 4.334, -16.242], [0.749, 7.972, -16.218], [-3.661, 11.15, -16.148], [-1.284, 5.07, -16.107], [0.64, 1.244, -16.113], [-1.442, 7.358, -16.08], [-5.855, 5.894, -16.049], [-3.38, 4.126, -16.072], [0.948, 5.748, -15.958], [-1.529, 2.178, -14.714], [-4.729, 4.871, -14.22], [-0.102, 4.499, -14.045], [-6.498, 9.058, -13.907], [-4.319, 10.721, -13.839], [-2.218, 9.057, -13.864], [-2.168, 1.634, -12.047], [0.093, 6.087, -11.919], [-4.333, 6.149, -11.867], [-2.111, 7.538, -11.763], [-0.065, 0.095, -11.762], [-6.497, 7.629, -11.729], [-2.139, 3.047, -9.804], [-4.316, 4.557, -9.755], [0.014, 4.59, -9.729], [-4.313, 10.7, -9.675], [-2.169, 9.164, -9.681], [2.171, 3.088, -9.627], [-2.16, 1.556, -7.593], [-4.312, 6.084, -7.578], [0.012, 6.11, -7.565], [-2.158, 7.624, -7.542], [-6.468, 7.617, -7.525], [4.309, 6.124, -7.536], [-2.16, 9.162, -5.399], [-4.319, 4.581, -5.399], [-6.478, 9.162, -5.399], [-4.319, 10.689, -5.399], [-2.16, 3.054, -5.399], [0.0, 4.581, -5.399], [-4.319, 6.108, -3.239], [-2.16, 7.635, -3.239], [-8.638, 6.108, -3.239], [-6.478, 7.635, -3.239], [0.0, 6.108, -3.239], [-2.16, 1.527, -3.239], [-2.16, 9.162, -1.08], [-4.319, 4.581, -1.08], [-6.478, 9.162, -1.08], [-4.319, 10.689, -1.08], [-2.16, 3.054, -1.08], [0.0, 4.581, -1.08], [-4.319, 6.108, 1.08], [-2.16, 7.635, 1.08], [-8.638, 6.108, 1.08], [-6.478, 7.635, 1.08], [0.0, 6.108, 1.08], [-2.16, 1.527, 1.08], [-2.16, 9.162, 3.239], [-4.319, 4.581, 3.239], [-6.478, 9.162, 3.239], [-4.319, 10.689, 3.239], [-2.16, 3.054, 3.239], [0.0, 4.581, 3.239], [-4.319, 6.108, 5.399], [-2.16, 7.635, 5.399], [-8.638, 6.108, 5.399], [-6.478, 7.635, 5.399], [0.0, 6.108, 5.399], [-2.16, 1.527, 5.399], [-2.176, 3.076, 7.511], [-0.006, 4.563, 7.526], [-6.474, 9.184, 7.526], [-2.143, 9.129, 7.611], [-4.324, 4.585, 7.553], [-4.3, 10.682, 7.584], [2.118, 7.592, 9.597], [-0.034, 6.064, 9.687], [0.011, 0.061, 9.704], [-4.29, 6.122, 9.705], [-6.444, 7.616, 9.625], [-2.139, 7.655, 9.832], [-2.284, 2.971, 11.736], [0.041, 4.418, 11.796], [-4.466, 4.572, 11.842], [2.148, 2.795, 11.912], [-4.786, 11.017, 12.051], [-1.572, 8.374, 12.419], [-3.397, 5.844, 13.791], [0.588, 7.468, 13.887], [-3.388, 10.342, 13.873], [2.765, 5.987, 13.874], [-5.591, 5.143, 13.926], [0.598, 5.201, 13.974], [-5.713, 7.451, 13.944], [-3.502, 8.073, 14.042], [-1.49, 4.439, 14.084], [-1.597, 2.145, 14.073], [-6.784, 5.886, 15.684], [1.798, 4.367, 15.725], [-0.342, 1.342, 15.779], [-4.632, 8.931, 15.769], [-4.656, 4.374, 15.811], [-0.355, 5.9, 15.863], [-4.637, 11.232, 15.767], [-2.468, 7.447, 15.906], [-2.485, 2.883, 15.955], [-6.809, 8.182, 15.891], [-0.287, 8.196, 15.939], [-2.529, 5.156, 16.058], [0.772, 2.83, 17.758], [-3.622, 5.938, 17.806], [2.942, 5.879, 17.675], [-1.415, 8.973, 17.76], [-3.6, 10.506, 17.706], [0.76, 7.434, 17.796], [-5.754, 7.455, 17.78], [-1.389, 4.36, 17.812], [-5.772, 5.162, 17.737], [-1.388, 2.058, 17.841], [-3.593, 8.228, 17.839], [0.774, 5.134, 17.758], [-6.817, 5.912, 19.654], [-2.471, 2.832, 19.725], [-4.658, 8.967, 19.729], [-0.313, 5.895, 19.676], [-2.515, 7.45, 19.731], [1.837, 4.374, 19.657], [-4.678, 4.4, 19.66], [-0.323, 1.323, 19.722], [-0.341, 8.204, 19.703], [-4.655, 11.256, 19.642], [-2.496, 5.142, 19.69], [-6.809, 8.198, 19.736], [-1.443, 8.981, 21.618], [2.932, 5.881, 21.593], [-3.582, 5.917, 21.623], [0.789, 2.82, 21.681], [-1.404, 4.383, 21.592], [-5.753, 7.451, 21.679], [0.759, 7.416, 21.593], [-3.585, 10.499, 21.583], [0.772, 5.112, 21.552], [-3.6, 8.209, 21.64], [-1.385, 2.075, 21.659], [-5.755, 5.17, 21.546]]}}], "notes_on_the_results": {"notes": ["at electron barriers under 0.11 eV the Fermi level is inside r²SCAN's own conduction band, whose electrons may hold the barrier up", "the search could add or remove atoms at the chemical potentials given, as if from a reservoir, and the interface energy includes what that gained; had the two crystals been their only source, with pure elements left over, the same cells would give 1.10 J/m², or less if those elements reacted in turn"]}, "run_times": ["structure search with the learned potential PET-MAD (159 atoms): 831 s on 16 vCPUs (AMD EPYC).", "r²SCAN relaxation in our DFT code (159 atoms): 192 s on 16 vCPUs (AMD EPYC).", "r²SCAN single point in our DFT code (159 atoms): 458 s on 60 vCPUs (AMD EPYC)."]}